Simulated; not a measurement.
{"formula": "Li2Al2SeS3", "space_group": "C2", "property": "refractive index and optical absorption", "method": {"name": "r²SCAN by independent particles, moved to HSE06's gap, without excitons, local fields, phonons or spin–orbit coupling", "program": "dft", "known_error": "In our tests on 54 crystals with direct gaps over 1.2 eV, it missed the refractive index measured below the gap by 3% on average, while Abbe numbers were about a quarter too high, and absorption near the edge was often only half the measured."}, "notes": ["The remaining notes are on the crystal's structure and ground state.", "The gap in r²SCAN is typically 20 to 30% too narrow, by our tests."], "values": {"refractive_index_at_long_wavelengths": 2.07, "electronic_permittivity": 4.26, "refractive_index_at_589_nm": 2.13, "refractive_index_at_589_nm_by_polarisation": {"at 29° from a": 2.11, "along b": 2.12, "at 57° from c": 2.14}, "birefringence_at_long_wavelengths": 0.024, "birefringence_at_589_nm": 0.029, "abbe_number": 25, "onset_of_direct_absorption_at_1_per_μm_eV": 4.91, "onset_above_band_gap_eV": 0.55, "onset_of_direct_absorption_at_10_per_μm_eV": 5.42, "direct_absorption_at_589_nm_per_μm": 0, "efficiency_of_an_ideal_solar_cell_0.5_μm_thick_by_direct_absorption_percent": 0.0}, "structure": {"cell": {"a": 11.726, "b": 5.616, "c": 5.679, "beta": 118.18}, "sites": [["Li", "4c", 0.1315, 0, 0.871], ["Al", "4c", 0.1272, 0.517, 0.3829], ["Se", "2a", 0, 0.2794, 0], ["S", "2b", 0, 0.7362, 0.5], ["S", "4c", 0.25, 0.2644, 0.7189]], "relaxed_in": "r²SCAN", "starting_structure": "a calculated one from the Open Quantum Materials Database"}, "ground_state": {"method": "r²SCAN", "program": "dft", "energy_above_hull_meV_per_atom": 5, "magnetic_order": "none"}, "notes_on_the_results": {"notes": ["Every transition is moved up by 0.52 eV, which makes the least direct gap 4.36 eV, as in HSE06. That is also its band gap.", "The transition across r²SCAN's least direct gap, at Γ, is weak: its Kane energy 2|p|²/m is 0.09 eV, as a mean over polarisations. The first transition at that point whose mean Kane energy is 1 eV or more lies 0.68 eV higher.", "Direct absorption that is under 1 per μm, but can still matter in a thick piece, begins at the least direct gap of 4.36 eV.", "Some polarisation reaches 1 per μm at 4.86 eV, and at 5.19 eV all of them do, a spread of 0.33 eV. The first polarisation lies nearly perpendicular to the bc plane and the last along b, 90° apart.", "Up to 11 eV, the mean ε₂, smoothed by 0.1 eV, has peaks of 9.3 at 7.5 eV and 8.0 at 8.6 eV.", "The onsets share the error of HSE06's gap. In our tests on crystals other than halides to which it gave 4 to 6 eV, HSE06 missed 14 measured band gaps by 0.4 eV on average, nearly always too narrow, and 28 edges of absorption by as much, either way."]}, "run_times": {"this_property": ["HSE06 single point with band energies (8 atoms, 32 k-points, bands at 5 k-points): 7 s on 16 vCPUs (AMD EPYC).", "r²SCAN single point with independent-particle optics (8 atoms, 120 k-points, 60-point k-mesh for the optics, 56 bands, k·p interpolation between the k-points): 50 s on 4 vCPUs (Intel Xeon).", "r²SCAN single point with independent-particle optics (8 atoms, 120 k-points, 1 k-point for the optics, 18 empty bands): 11 s on 4 vCPUs (AMD EPYC).", "Together these used 5.9 vCPU-minutes."]}}